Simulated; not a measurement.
{"formula": "BaTe", "space_group": "P6_3/mmc", "property": "point defect", "of": {"defect": "Te vacancy"}, "method": {"name": "HSE06 supercell at one k-point, with the atoms held where r²SCAN+rVV10 left them after a search in PBEsol, and corrected for its size", "program": "VASP 6.6.1, with our DFT code for the band gap and the permittivities, and pydefect 0.10.1 for the correction", "known_error": "Seven anion vacancies' levels were 0.5 eV from measured ones on average."}, "notes": ["Charges from +2 to 0 were calculated, in a supercell of 48 atoms whose images lie 9.6 Å apart. There, at one mean-value k-point, away from Γ, VASP relaxed six defect structures with PBEsol, and then, with r²SCAN+rVV10, the best at each charge that the defect held. A relaxation stops, often at its first step in the second functional, once it is predicted to gain under 4 meV more in the first or 8 meV in the second, and that gain is counted. One that runs out of steps may have up to 50 meV left. The size correction (after Kumagai and Oba) uses a static permittivity of 9.3 to 13.2 by axis.", "The remaining notes are on the crystal's structure and ground state.", "The gap in r²SCAN+rVV10 is typically 20 to 30% too narrow, by our tests."], "caution": "Some of these results are doubtful; see the notes after them.", "values": {"host_band_gap_eV": 2.01, "stable_charges": [2, 1, 0], "further_charges_may_be_stable": true, "transition_levels": [{"charges": "+2/+1", "above_valence_band_eV": 1.07, "below_conduction_band_eV": 0.94}, {"charges": "+1/0", "above_valence_band_eV": 1.89, "below_conduction_band_eV": 0.12}]}, "structure": {"cell": {"a": 4.803, "c": 8.586}, "sites": [["Ba", "2c", "1/3", "2/3", 0.25], ["Te", "2a", 0, 0, 0]], "relaxed_in": "r²SCAN+rVV10", "starting_structure": "a calculated one from the Alexandria database"}, "ground_state": {"method": "r²SCAN+rVV10", "program": "our DFT code", "energy_above_hull_meV_per_atom": 79, "magnetic_order": "none"}, "notes_on_the_results": {"notes": ["VASP then ran HSE06 on three of the defect's structures and on the perfect cell, with the atoms held. Those are the states that were stable in r²SCAN or might become so, and the hybrid hasn't tested any other charge. The valence-band top is the perfect cell's highest level, moved by r²SCAN's step from its k-point to the true top, and the gap of 2.0 eV is HSE06's by our DFT code. These values leave out spin–orbit coupling, which narrows the ground state's gap by 0.09 eV.", "As the Fermi level rises through the gap, the defect's charge goes from +2 to +1, then 0. (+2/+1) lies 1.07 eV above the valence-band top and 0.94 eV below the conduction-band bottom. (+1/0) lies 1.89 eV above the valence-band top and 0.12 eV below the conduction-band bottom. No negative state was found to be stable in the gap.", "Counting from the valence-band top, the study from r²SCAN+rVV10's energies, in the same gap, has (+2/+1) at 0.92 eV; (+1/0) at 1.88 eV.", "At a charge of +2, its 6 nearest Ba (at first 3.51 Å away) move about 0.2 Å outwards. At a charge of +1, with one unpaired electron and 72% of the atoms' spin on six Ba, its 6 nearest Ba (at first 3.51 Å away) move about 0.05 Å outwards. At a charge of 0, its 6 nearest Ba (at first 3.51 Å away) move about 0.05 Å inwards.", "No run was made at a negative charge, since the search stops where PBEsol shows no level of the defect's own for more electrons, so such a state isn't ruled out.", "The remaining notes are on the crystal's structure and ground state.", "The crystal lies 79 meV per atom above another structure of this formula, a measured one (COD 9008602) in space group Fm-3m."]}, "run_times": {"this_property": ["Our DFT code, r²SCAN single point, 2 runs (4 atoms): 4 s (75 k-points) and 5 s (320 k-points) on 4 vCPUs (AMD EPYC).", "Our DFT code, r²SCAN single point with band energies, 3 runs (4 atoms): from 5 s (75 k-points, bands at 19 k-points) to 7 s (144 k-points, bands at 4 k-points) on 4 vCPUs, summing to 19 s.", "Our DFT code, HSE06 single point with band energies (4 atoms, 75 k-points, bands at 1 k-point): 20 s on 16 vCPUs (Intel Xeon).", "Our DFT code, r²SCAN DFPT Γ-point phonons, permittivity and Born charges with their ground state (4 atoms, 144 k-points, 405-point k-mesh for the density and further k-points of its own for the field's response): 99 s on 4 vCPUs (Intel Xeon).", "pydefect, finite-size charge corrections, 8 runs: 2 to 3 s each on 4 vCPUs, summing to 18 s.", "Its runs, timed or not, include those on the perfect crystal, and the semilocal search for the defect's structures."]}}